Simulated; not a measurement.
{"formula": "MnGeOSe", "space_group": "P4/nmm", "property": "band gap", "method": {"name": "HSE06, without phonons or spin–orbit coupling", "program": "dft", "known_error": "In our tests on 44 magnetic insulators of 3d metals, HSE06 missed the measured gap, mostly an edge of absorption, by 0.7 eV on average, and was usually too wide."}, "notes": ["Whether the gap is direct is judged in the zone of the magnetic cell, which is twice as large as the crystal's primitive cell and folds its bands.", "The remaining notes are on the crystal's structure and ground state.", "r²SCAN+rVV10 can choose the wrong magnetic order, or give one to a crystal that really has none."], "caution": "The crystal's structure or ground state is in some doubt; see the notes after the results.", "structure": {"origin_choice": 2, "cell": {"a": 5.068, "c": 6.563}, "sites": [["Mn", "2c", 0.25, 0.25, 0.1238], ["Ge", "2c", 0.25, 0.25, 0.6788], ["O", "2c", 0.25, 0.25, 0.4208], ["Se", "2a", 0.75, 0.25, 0]], "relaxed_in": "r²SCAN+rVV10", "starting_structure": "a calculated one from the Open Quantum Materials Database"}, "values": {"band_gap_eV": 1.37, "gap_type": "indirect", "least_direct_gap_eV": 1.48}, "ground_state": {"method": "r²SCAN+rVV10", "program": "dft", "energy_above_hull_meV_per_atom": 444, "band_gap_eV": 0.76, "magnetic_order": "antiferromagnetic"}, "notes_on_the_results": {"notes": ["The remaining notes are on the crystal's structure and ground state.", "Another structure of this formula, one from OQMD in space group Pca2_1, lies 267 meV per atom below the crystal.", "In its magnetic order, a distortion strains the crystal by up to 0.2%, which is averaged out in the structure that is given."]}, "run_times": {"this_property": ["HSE06 single point with band energies (16 atoms, 36 k-points, bands at 6 k-points, spin-polarised): 54 s on 16 vCPUs (AMD EPYC)."]}}